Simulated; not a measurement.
{"formula": "SrCu4As2", "space_group": "R-3m", "property": "shifts of the vibrations at Γ with pressure", "method": {"name": "harmonic modes at Γ, from force constants by perturbation theory in r²SCAN, in cells with 2% less and more volume, with the shape and atoms relaxed", "program": "The DFT code, with our own scripts for the modes and their slopes", "known_error": "In our only test on a metal, Sb, the slope was nearly twice the measured one, while in 14 insulators without moments, half of 62 measured slopes, all under 10 cm⁻¹ per GPa, were met within 0.4."}, "notes": ["A Grüneisen parameter is −d ln ν/d ln V, and a slope is that times the frequency over the bulk modulus, both at zero pressure and 0 K.", "In our tests, two codes' Grüneisen parameters differed by up to 0.15 for lines above 170 cm⁻¹, and mostly by up to 0.4 for those from 90 to 150, and none under 90 was compared. For a line near 90 cm⁻¹ that pressure softens fast, they were −5.9 and −4.4.", "In our tests on 20 non-magnetic metals in r²SCAN, 1.5 times the k-points along each axis changed the highest line's Grüneisen parameter by 3% or less in 18, and by 10 and 14% in the other two.", "The k-points can move a metal's low modes far: in our tests a denser mesh raised one by half in one metal, and made a large imaginary one real in another.", "Wavevectors q are in the reciprocal axes of the conventional cell."], "caution": "Some of these results are doubtful; see the notes after them.", "structure": {"cell": {"a": 4.159, "c": 23.598}, "sites": [["Sr", "3a", 0, 0, 0], ["Cu", "6c", 0, 0, 0.1447], ["Cu", "6c", 0, 0, 0.4412], ["As", "6c", 0, 0, 0.2476]], "relaxed_in": "r²SCAN", "starting_structure": "a measured one from the Crystallography Open Database"}, "values": {"highest_mode_slope_cm-1_per_GPa": 2.4, "highest_mode_gruneisen_parameter": 1.01, "least_gruneisen_parameter_of_modes_from_50_cm-1": 1.01, "modes": [{"frequency_cm-1": 59, "symmetry": "Eg", "allowed_in": "Raman", "gruneisen_parameter": 2.9, "slope_cm-1_per_GPa": 2.0, "kinetic_energy_and_motion": "Cu 57%, As 43%"}, {"frequency_cm-1": 62, "symmetry": "Eu", "allowed_in": "infrared", "gruneisen_parameter": 6.8, "slope_cm-1_per_GPa": 4.9, "kinetic_energy_and_motion": "Cu 63%, Sr 21%, As 16%; stretches Cu–As"}, {"frequency_cm-1": 86, "symmetry": "A2u", "allowed_in": "infrared", "gruneisen_parameter": 1.5, "slope_cm-1_per_GPa": 1.5, "kinetic_energy_and_motion": "Cu 91%"}, {"frequency_cm-1": 100, "symmetry": "A1g", "allowed_in": "Raman", "gruneisen_parameter": 2.3, "slope_cm-1_per_GPa": 2.7, "kinetic_energy_and_motion": "Cu 100%"}, {"frequency_cm-1": 114, "symmetry": "A1g", "allowed_in": "Raman", "gruneisen_parameter": 2.0, "slope_cm-1_per_GPa": 2.7, "kinetic_energy_and_motion": "Cu 79%, As 21%"}, {"frequency_cm-1": 123, "symmetry": "Eu", "allowed_in": "infrared", "gruneisen_parameter": 2.8, "slope_cm-1_per_GPa": 4.0, "kinetic_energy_and_motion": "Sr 59%, Cu 22%, As 19%"}, {"frequency_cm-1": 142, "symmetry": "Eg", "allowed_in": "Raman", "gruneisen_parameter": 2.7, "slope_cm-1_per_GPa": 4.5, "kinetic_energy_and_motion": "Cu 73%, As 27%; stretches Cu–As"}, {"frequency_cm-1": 143, "symmetry": "A2u", "allowed_in": "infrared", "gruneisen_parameter": 2.7, "slope_cm-1_per_GPa": 4.5, "kinetic_energy_and_motion": "Sr 82%"}, {"frequency_cm-1": 195, "symmetry": "A2u", "allowed_in": "infrared", "gruneisen_parameter": 1.24, "slope_cm-1_per_GPa": 2.8, "kinetic_energy_and_motion": "As 55%, Cu 45%; stretches Cu–As"}, {"frequency_cm-1": 197, "symmetry": "Eg", "allowed_in": "Raman", "gruneisen_parameter": 2.16, "slope_cm-1_per_GPa": 5.0, "kinetic_energy_and_motion": "Cu 70%, As 30%; stretches Cu–As"}, {"frequency_cm-1": 197, "symmetry": "Eu", "allowed_in": "infrared", "gruneisen_parameter": 2.24, "slope_cm-1_per_GPa": 5.2, "kinetic_energy_and_motion": "Cu 64%, As 34%; stretches Cu–As"}, {"frequency_cm-1": 202, "symmetry": "A1g", "allowed_in": "Raman", "gruneisen_parameter": 1.01, "slope_cm-1_per_GPa": 2.4, "kinetic_energy_and_motion": "As 78%, Cu 22%; stretches Cu–As"}], "bulk_modulus_GPa": 86, "percent_change_of_axes_for_1_percent_of_volume": {"a": 0.28, "c": 0.44}}, "ground_state": {"method": "r²SCAN", "program": "dft", "energy_above_hull_meV_per_atom": 28, "magnetic_order": "none"}, "notes_on_the_results": {"notes": ["If it's really a metal, free electrons largely hide the infrared lines.", "Its harmonic spectrum, by frozen waves, has a mode of 44i cm⁻¹ at q = (1/2, 0, 1/2), so the crystal may distort at 0 K, and all of this is for the undistorted structure."]}, "run_times": {"this_property": ["r²SCAN relaxation in a fixed cell, 5 runs (7 atoms, 864 k-points): from 4 s (1 step) to 15 s (4 steps) on 16 vCPUs, summing to 43 s.", "r²SCAN DFPT Γ-point phonons with their ground state, 3 runs (7 atoms, 864 k-points): 4.0 to 26 min each on 16 vCPUs, summing to 41 min.", "Together these used 11 vCPU-hours."]}}